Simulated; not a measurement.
{"material": "amorphous Al₀.₇Mg₀.₃O₁.₃₅ on monolayer WSe₂", "family": "amorphous insulators on monolayer channels", "design": {"channel": "WSe2", "host": "Al", "guest": "Mg", "share": 0.3, "nitrogen": 0}, "what": "one periodic stack of amorphous Al₀.₇Mg₀.₃O₁.₃₅ and monolayer WSe₂, with two interfaces", "formula": "Al44Mg19W12H8O89Se24", "method": "A stack is periodic, with one perfect trigonal prismatic sheet of 12 formula units between the two faces of a film of the insulator. The film was melted and quenched alone by the learned potential PET-MAD, with every mass set to 25 u, and four hydrogens on each face, which extra anions balance (two H₂O in an oxide). Restraints kept it within 21 Å, the anions apart, and each hydrogen on an anion near its face. That potential, with D3's dispersion, laid the sheet on the film and set the stack's height. Then r²SCAN+rVV10 relaxed its atoms for up to about eight steps at Γ, and r²SCAN at one other k-point lined up the sheet and the film's middle by the potentials at their atoms. The insulator's edges are medians over 6 cells of the glass alone, which PET-MAD quenched and r²SCAN relaxed. They are from PBE0 with 1/ε∞ of exact exchange, in one snapshot of PET-MAD's zero-point and 300 K vibrations. The sheet is cut from the 2H crystal, as r²SCAN+rVV10 relaxes that. Its edges are the free sheet's in HSE06, each moved as spin–orbit coupling moves r²SCAN's. The code is our DFT code, but for the crystal, the spin–orbit shifts and the glass's ε∞, which are VASP's.", "check_against_measurements": {"summary": "This method failed its check, against 20 barriers for holes by photoemission on MoS₂ and WS₂ of one or more layers. A change of insulator was 1.31 eV off (root mean square), where 0.5 was allowed and predicting no change gives 1.28. The values were 1.0 eV off, and the worst, one each of TiO₂ and ZnO, 2.5 eV. Three changes of channel on silica were 0.95 eV off, against 0.57. Six conduction edges by internal photoemission were from 0.4 eV too low to 1.4 eV too high. These figures are from before hydrogen was tethered to the anions in the melt. The channel's gap, which the barrier for electrons subtracts, is unchecked, as are the density, the permittivity and the bonds.", "properties": {}}, "caveats": ["The barriers rest on the dipoles of the film's faces, which the potential and the assumed amount of hydrogen set, and the standard errors leave that out. The potential feels no long-range field, and nothing keeps a film unpolarised. So a stack's barriers are for the film's middle, between faces whose own can differ by 2 eV. An insulator that is grown on a sheet may meet it quite differently, and its screening of the sheet's gap isn't included.", "A stack has a gap if r²SCAN gives it over 0.3 eV at its one k-point. The others are averaged in, and the mean is unsound if they are the majority.", "By our own rule, a cell is partly crystallised if its cations' strongest Bragg peak is over half a perfect crystal's. Glassy ones have 0.15 to 0.4 of it, and some lie between.", "The hybrid's gaps of these glasses can miss those of real films by about 2 eV either way. Silica's is 9.9 eV against a measured 8.9 (Afanas'ev and Stesmans, 2000).", "The quick quench leaves defects in some films, such as molecules of water, or silicon with under four anions."], "this_stack": {"electron_barrier_ev": 2.909, "hole_barrier_ev": 2.284, "r2scan_gap_at_one_k_point_ev": 1.716}, "mean_of_all_stacks": {"electron_barrier_ev": 1.828, "hole_barrier_ev": 3.365, "percent_with_a_gap": 100.0}, "partly_crystallised": false, "strongest_bragg_peak_of_the_cations": 0.215, "closest_pair_across_without_hydrogen": {"atoms": "Se–Mg", "angstrom": 2.99}, "hydrogens_on_no_anion": 0, "oxygens_with_two_or_more_hydrogens": 0, "quench_ps": 14.7, "structure_from_learned_potential": {"lattice_angstrom": [[11.424, 0.0, 0.0], [-5.712, 9.894, 0.0], [0.0, 0.0, 26.429]], "sites_fractional": [["W", 0.1779, 0.6723, 0.059], ["Se", 0.8467, 0.3413, 0.9964], ["Se", 0.8433, 0.3389, 0.1224], ["W", 0.3455, 0.0071, 0.0587], ["Se", 0.0114, 0.6729, 0.9963], ["Se", 0.0125, 0.6727, 0.1226], ["W", 0.1813, 0.1735, 0.0608], ["Se", 0.8453, 0.8386, 0.9971], ["Se", 0.8448, 0.8394, 0.1228], ["W", 0.3456, 0.5061, 0.0599], ["Se", 0.0155, 0.1758, 0.9997], ["Se", 0.0115, 0.1727, 0.1229], ["W", 0.5137, 0.8397, 0.0577], ["Se", 0.1789, 0.5056, 0.9966], ["Se", 0.1795, 0.5082, 0.1229], ["W", 0.5118, 0.3399, 0.0599], ["Se", 0.1777, 0.0067, 0.9968], ["Se", 0.1789, 0.0042, 0.1225], ["W", 0.678, 0.6725, 0.0598], ["Se", 0.3452, 0.3389, 0.997], ["Se", 0.3464, 0.3406, 0.1237], ["W", 0.8446, 0.0054, 0.0598], ["Se", 0.5117, 0.6705, 0.9961], ["Se", 0.5122, 0.6748, 0.1223], ["W", 0.6788, 0.1731, 0.0584], ["Se", 0.3444, 0.8393, 0.9957], ["Se", 0.3476, 0.84, 0.1198], ["W", 0.8453, 0.5067, 0.0596], ["Se", 0.5118, 0.1744, 0.9959], ["Se", 0.5122, 0.1722, 0.1217], ["W", 0.0115, 0.8388, 0.0597], ["Se", 0.6782, 0.506, 0.9968], ["Se", 0.6788, 0.5066, 0.1229], ["W", 0.0122, 0.342, 0.0604], ["Se", 0.6816, 0.0076, 0.9947], ["Se", 0.6774, 0.0058, 0.1217], ["O", 0.6268, 0.5424, 0.3684], ["Al", 0.8901, 0.0127, 0.5913], ["Al", 0.6725, 0.4764, 0.6504], ["Al", 0.1418, 0.0828, 0.4328], ["O", 0.3172, 0.6658, 0.299], ["O", 0.6924, 0.1601, 0.8582], ["O", 0.9831, 0.8956, 0.8222], ["O", 0.5222, 0.723, 0.3694], ["O", 0.6025, 0.341, 0.6059], ["O", 0.3885, 0.1055, 0.8193], ["O", 0.2231, 0.3309, 0.7451], ["O", 0.2645, 0.7267, 0.6659], ["Mg", 0.418, 0.2583, 0.2782], ["Al", 0.1092, 0.2572, 0.6353], ["O", 0.3503, 0.4087, 0.353], ["Al", 0.551, 0.0527, 0.7145], ["Al", 0.1541, 0.3495, 0.8029], ["O", 0.0327, 0.5661, 0.2825], ["O", 0.4096, 0.4062, 0.5467], ["O", 0.7485, 0.9854, 0.6272], ["O", 0.2753, 0.0555, 0.4361], ["Al", 0.0366, 0.4945, 0.5414], ["O", 0.7066, 0.6745, 0.8284], ["Al", 0.0958, 0.1563, 0.7402], ["Al", 0.442, 0.3531, 0.6021], ["O", 0.0142, 0.5388, 0.6949], ["Mg", 0.9643, 0.3811, 0.3009], ["O", 0.7162, 0.8488, 0.448], ["O", 0.9159, 0.3704, 0.3782], ["O", 0.5158, 0.4707, 0.6542], ["O", 0.8322, 0.6236, 0.6457], ["O", 0.6273, 0.9556, 0.7332], ["O", 0.7026, 0.4086, 0.5181], ["O", 0.3722, 0.8888, 0.3898], ["Mg", 0.4333, 0.0796, 0.3878], ["O", 0.8249, 0.8095, 0.3641], ["Al", 0.7662, 0.5656, 0.8069], ["O", 0.5266, 0.9642, 0.2875], ["O", 0.2148, 0.146, 0.8754], ["Al", 0.0558, 0.0594, 0.849], ["Mg", 0.6954, 0.0119, 0.4982], ["O", 0.2102, 0.6306, 0.4334], ["O", 0.1535, 0.0377, 0.7482], ["O", 0.2799, 0.824, 0.2293], ["O", 0.1214, 0.4304, 0.5054], ["Al", 0.8478, 0.9414, 0.4045], ["O", 0.4105, 0.5525, 0.4451], ["Mg", 0.1999, 0.0563, 0.597], ["O", 0.0357, 0.3996, 0.8116], ["Al", 0.4666, 0.4635, 0.4034], ["Al", 0.7515, 0.3498, 0.3684], ["Al", 0.6426, 0.1326, 0.2963], ["Al", 0.8458, 0.8328, 0.4947], ["Al", 0.5824, 0.87, 0.7902], ["Al", 0.5368, 0.098, 0.8247], ["O", 0.9144, 0.7448, 0.5389], ["Mg", 0.3576, 0.3619, 0.6954], ["O", 0.9741, 0.951, 0.4481], ["O", 0.2573, 0.0984, 0.2444], ["O", 0.6316, 0.7572, 0.2744], ["O", 0.3316, 0.1391, 0.5374], ["O", 0.1822, 0.8713, 0.5946], ["Al", 0.2895, 0.7992, 0.6036], ["O", 0.874, 0.0893, 0.3719], ["O", 0.9341, 0.643, 0.3775], ["O", 0.7669, 0.4353, 0.3117], ["Al", 0.916, 0.1215, 0.3046], ["Al", 0.9998, 0.86, 0.7493], ["O", 0.6099, 0.119, 0.6573], ["Al", 0.328, 0.0897, 0.7567], ["O", 0.8581, 0.8894, 0.7423], ["O", 0.8919, 0.4014, 0.5764], ["O", 0.7789, 0.6636, 0.4623], ["O", 0.423, 0.245, 0.7253], ["O", 0.9143, 0.9794, 0.2817], ["Mg", 0.4471, 0.8254, 0.3395], ["Al", 0.2212, 0.8016, 0.7142], ["O", 0.8148, 0.1904, 0.2833], ["Al", 0.3597, 0.0455, 0.4903], ["Al", 0.7173, 0.3025, 0.5685], ["Al", 0.1334, 0.5531, 0.6506], ["O", 0.2084, 0.7303, 0.7745], ["Al", 0.7978, 0.8141, 0.2971], ["O", 0.0033, 0.1484, 0.6873], ["O", 0.2694, 0.2422, 0.6326], ["O", 0.9878, 0.5838, 0.4945], ["O", 0.5245, 0.1452, 0.4643], ["Al", 0.2282, 0.4919, 0.4513], ["O", 0.6746, 0.1325, 0.5544], ["O", 0.2183, 0.6611, 0.8638], ["O", 0.0706, 0.8064, 0.6991], ["O", 0.5179, 0.4534, 0.2731], ["Mg", 0.4487, 0.5927, 0.3089], ["Al", 0.3359, 0.7488, 0.8158], ["Mg", 0.7581, 0.0435, 0.8824], ["O", 0.475, 0.9194, 0.822], ["O", 0.4558, 0.6963, 0.7976], ["O", 0.1205, 0.3492, 0.4093], ["O", 0.5583, 0.1963, 0.2517], ["Al", 0.5386, 0.7393, 0.4341], ["O", 0.458, 0.8879, 0.5924], ["O", 0.2753, 0.8676, 0.4955], ["Al", 0.9352, 0.2428, 0.4097], ["Mg", 0.8386, 0.3181, 0.8235], ["O", 0.364, 0.1049, 0.3243], ["O", 0.1775, 0.2129, 0.4777], ["Mg", 0.1661, 0.0076, 0.3153], ["Al", 0.8979, 0.5902, 0.7025], ["O", 0.8693, 0.1691, 0.4669], ["Mg", 0.1037, 0.772, 0.5294], ["Mg", 0.3798, 0.005, 0.2639], ["O", 0.4644, 0.347, 0.4494], ["O", 0.1349, 0.1235, 0.3683], ["O", 0.1202, 0.8113, 0.3037], ["Al", 0.8311, 0.5794, 0.5066], ["O", 0.6294, 0.1831, 0.3581], ["O", 0.8582, 0.4936, 0.8303], ["Mg", 0.5033, 0.5492, 0.8156], ["Al", 0.7898, 0.6506, 0.3964], ["O", 0.3657, 0.9725, 0.7238], ["Al", 0.6697, 0.5133, 0.3026], ["Al", 0.8109, 0.8394, 0.8076], ["Mg", 0.0136, 0.559, 0.42], ["O", 0.7328, 0.4211, 0.4225], ["Mg", 0.804, 0.9959, 0.697], ["Al", 0.3417, 0.282, 0.5024], ["Al", 0.6166, 0.0215, 0.6081], ["O", 0.8187, 0.672, 0.2847], ["O", 0.9339, 0.0536, 0.8941], ["Mg", 0.0533, 0.5794, 0.8113], ["Al", 0.5886, 0.3263, 0.748], ["Al", 0.3341, 0.8037, 0.4466], ["Al", 0.959, 0.6571, 0.3107], ["O", 0.1501, 0.6268, 0.5831], ["O", 0.1722, 0.4267, 0.6464], ["Al", 0.1974, 0.7088, 0.2808], ["O", 0.7234, 0.4347, 0.7085], ["O", 0.595, 0.4392, 0.7942], ["O", 0.6124, 0.1848, 0.7646], ["Mg", 0.0303, 0.2314, 0.5108], ["O", 0.7237, 0.9199, 0.8279], ["O", 0.0429, 0.1658, 0.8033], ["O", 0.0681, 0.2809, 0.3071], ["O", 0.8908, 0.6713, 0.7607], ["Al", 0.1783, 0.2938, 0.3561], ["O", 0.3072, 0.4185, 0.8416], ["O", 0.0109, 0.1874, 0.5812], ["Al", 0.6044, 0.3216, 0.4642], ["Mg", 0.9846, 0.7923, 0.6211], ["O", 0.8153, 0.9395, 0.5334], ["O", 0.4905, 0.8329, 0.4711], ["O", 0.0046, 0.9657, 0.6133], ["H", 0.2103, 0.0877, 0.2131], ["H", 0.3494, 0.807, 0.217], ["H", 0.6012, 0.2304, 0.2194], ["H", 0.611, 0.8289, 0.2682], ["H", 0.2976, 0.3386, 0.8595], ["H", 0.2848, 0.1302, 0.8604], ["H", 0.2289, 0.6139, 0.892], ["H", 0.9711, 0.0757, 0.928]]}, "structure_after_r2scan": {"lattice_angstrom": [[11.424, 0.0, 0.0], [-5.712, 9.894, 0.0], [0.0, 0.0, 26.429]], "sites_fractional": [["W", 0.2494, 0.6943, 0.0585], ["Se", 0.9172, 0.3613, 0.9951], ["Se", 0.9154, 0.361, 0.1221], ["W", 0.4164, 0.0271, 0.0582], ["Se", 0.0828, 0.6942, 0.9952], ["Se", 0.0823, 0.6935, 0.1218], ["W", 0.2518, 0.1939, 0.0591], ["Se", 0.9168, 0.8605, 0.9953], ["Se", 0.9165, 0.8609, 0.122], ["W", 0.4163, 0.527, 0.0588], ["Se", 0.0865, 0.1968, 0.9973], ["Se", 0.0833, 0.1937, 0.1221], ["W", 0.5823, 0.8595, 0.058], ["Se", 0.2494, 0.5274, 0.9957], ["Se", 0.2502, 0.5286, 0.1223], ["W", 0.5832, 0.3619, 0.0585], ["Se", 0.2499, 0.0273, 0.9951], ["Se", 0.2504, 0.0261, 0.1219], ["W", 0.75, 0.6943, 0.0586], ["Se", 0.4163, 0.3606, 0.9953], ["Se", 0.4171, 0.3611, 0.1224], ["W", 0.9165, 0.0269, 0.0586], ["Se", 0.5827, 0.6926, 0.9951], ["Se", 0.5832, 0.6942, 0.1219], ["W", 0.75, 0.1951, 0.0583], ["Se", 0.4155, 0.8603, 0.9948], ["Se", 0.4178, 0.8608, 0.121], ["W", 0.9161, 0.5274, 0.0584], ["Se", 0.5828, 0.195, 0.9951], ["Se", 0.5835, 0.1946, 0.1211], ["W", 0.0831, 0.8606, 0.0586], ["Se", 0.7498, 0.5279, 0.9951], ["Se", 0.7501, 0.528, 0.1219], ["W", 0.0828, 0.362, 0.0593], ["Se", 0.7484, 0.0273, 0.9954], ["Se", 0.7491, 0.027, 0.1213], ["O", 0.6089, 0.5365, 0.366], ["Al", 0.8735, 0.0084, 0.5909], ["Al", 0.6584, 0.4707, 0.652], ["Al", 0.125, 0.08, 0.4324], ["O", 0.3006, 0.6618, 0.296], ["O", 0.6786, 0.1558, 0.8602], ["O", 0.9683, 0.8912, 0.8255], ["O", 0.5057, 0.7201, 0.3677], ["O", 0.5894, 0.3384, 0.606], ["O", 0.3736, 0.0989, 0.822], ["O", 0.2094, 0.3266, 0.7467], ["O", 0.247, 0.721, 0.6668], ["Mg", 0.3978, 0.2548, 0.2789], ["Al", 0.0931, 0.2517, 0.636], ["O", 0.3325, 0.4011, 0.3511], ["Al", 0.5354, 0.045, 0.7164], ["Al", 0.141, 0.3449, 0.8048], ["O", 0.0153, 0.5625, 0.2792], ["O", 0.3964, 0.4018, 0.5471], ["O", 0.7336, 0.9825, 0.6279], ["O", 0.2573, 0.0506, 0.435], ["Al", 0.0219, 0.4912, 0.5408], ["O", 0.6925, 0.6677, 0.8314], ["Al", 0.0822, 0.1517, 0.7416], ["Al", 0.4282, 0.3502, 0.6028], ["O", 0.9973, 0.5326, 0.6953], ["Mg", 0.9408, 0.3756, 0.2989], ["O", 0.6993, 0.8415, 0.4469], ["O", 0.8962, 0.3637, 0.377], ["O", 0.501, 0.4647, 0.6556], ["O", 0.8166, 0.6201, 0.6479], ["O", 0.6133, 0.9495, 0.7355], ["O", 0.6874, 0.4042, 0.5168], ["O", 0.3546, 0.8837, 0.3889], ["Mg", 0.4149, 0.0739, 0.3868], ["O", 0.8081, 0.8021, 0.3629], ["Al", 0.7523, 0.5592, 0.8098], ["O", 0.5032, 0.9575, 0.2854], ["O", 0.2005, 0.1393, 0.8791], ["Al", 0.0431, 0.0558, 0.851], ["Mg", 0.6781, 0.0087, 0.4978], ["O", 0.1937, 0.6254, 0.4322], ["O", 0.1387, 0.0321, 0.7506], ["O", 0.2659, 0.8194, 0.2246], ["O", 0.1065, 0.4269, 0.5049], ["Al", 0.8302, 0.9342, 0.4031], ["O", 0.3929, 0.5466, 0.443], ["Mg", 0.1831, 0.0508, 0.5968], ["O", 0.0231, 0.3952, 0.8154], ["Al", 0.449, 0.457, 0.4017], ["Al", 0.7317, 0.3422, 0.367], ["Al", 0.6202, 0.1255, 0.2948], ["Al", 0.8282, 0.8282, 0.4936], ["Al", 0.5696, 0.8642, 0.7926], ["Al", 0.5223, 0.092, 0.8266], ["O", 0.8973, 0.7397, 0.5388], ["Mg", 0.3428, 0.3553, 0.6965], ["O", 0.9573, 0.9474, 0.4473], ["O", 0.2317, 0.0985, 0.2454], ["O", 0.6155, 0.7516, 0.2722], ["O", 0.3123, 0.133, 0.5364], ["O", 0.1639, 0.8646, 0.5949], ["Al", 0.2728, 0.794, 0.6044], ["O", 0.8545, 0.0827, 0.3711], ["O", 0.9189, 0.6377, 0.3748], ["O", 0.7462, 0.4245, 0.3095], ["Al", 0.8955, 0.1159, 0.3036], ["Al", 0.9856, 0.8548, 0.7516], ["O", 0.5909, 0.1115, 0.6591], ["Al", 0.3135, 0.0836, 0.7593], ["O", 0.8433, 0.8834, 0.7447], ["O", 0.8768, 0.3988, 0.5756], ["O", 0.7669, 0.6599, 0.4608], ["O", 0.4078, 0.239, 0.7278], ["O", 0.8952, 0.9743, 0.2804], ["Mg", 0.4273, 0.8198, 0.3381], ["Al", 0.2055, 0.7942, 0.7163], ["O", 0.7925, 0.1825, 0.2816], ["Al", 0.3424, 0.0412, 0.4891], ["Al", 0.7023, 0.2995, 0.5677], ["Al", 0.116, 0.5474, 0.6509], ["O", 0.1945, 0.7229, 0.7769], ["Al", 0.7809, 0.8084, 0.2962], ["O", 0.99, 0.1429, 0.6886], ["O", 0.2545, 0.2375, 0.633], ["O", 0.9726, 0.5799, 0.4938], ["O", 0.508, 0.1414, 0.4638], ["Al", 0.211, 0.4866, 0.4501], ["O", 0.6582, 0.1286, 0.5554], ["O", 0.2085, 0.6551, 0.8672], ["O", 0.0544, 0.7984, 0.7023], ["O", 0.5022, 0.4496, 0.2706], ["Mg", 0.4339, 0.5891, 0.3072], ["Al", 0.323, 0.7428, 0.818], ["Mg", 0.751, 0.044, 0.8825], ["O", 0.4618, 0.9133, 0.8246], ["O", 0.443, 0.6904, 0.8002], ["O", 0.1018, 0.3448, 0.408], ["O", 0.5348, 0.1898, 0.2506], ["Al", 0.5215, 0.7339, 0.4326], ["O", 0.4413, 0.8837, 0.5934], ["O", 0.2593, 0.8636, 0.4948], ["Al", 0.9161, 0.2369, 0.4088], ["Mg", 0.8256, 0.3153, 0.8261], ["O", 0.3452, 0.0989, 0.3233], ["O", 0.1623, 0.211, 0.4771], ["Mg", 0.1479, 0.0048, 0.3157], ["Al", 0.886, 0.5901, 0.7043], ["O", 0.8525, 0.1663, 0.4667], ["Mg", 0.0886, 0.7676, 0.5288], ["Mg", 0.3554, 0.9983, 0.2629], ["O", 0.4478, 0.343, 0.4487], ["O", 0.1165, 0.1202, 0.3678], ["O", 0.1084, 0.8095, 0.3002], ["Al", 0.816, 0.5756, 0.506], ["O", 0.6101, 0.1752, 0.3572], ["O", 0.8465, 0.4909, 0.8344], ["Mg", 0.4897, 0.5423, 0.8187], ["Al", 0.7724, 0.6407, 0.395], ["O", 0.3503, 0.9651, 0.7267], ["Al", 0.6539, 0.5074, 0.3002], ["Al", 0.7967, 0.8321, 0.8099], ["Mg", 0.9979, 0.5545, 0.4184], ["O", 0.7136, 0.4177, 0.4201], ["Mg", 0.7894, 0.9882, 0.6976], ["Al", 0.3261, 0.279, 0.5023], ["Al", 0.5999, 0.0175, 0.6091], ["O", 0.8035, 0.6671, 0.2829], ["O", 0.9271, 0.0616, 0.8965], ["Mg", 0.0417, 0.5754, 0.8161], ["Al", 0.574, 0.3205, 0.7499], ["Al", 0.317, 0.7986, 0.4457], ["Al", 0.9467, 0.6572, 0.3084], ["O", 0.1345, 0.6218, 0.5832], ["O", 0.1545, 0.4207, 0.6469], ["Al", 0.181, 0.7037, 0.2765], ["O", 0.7083, 0.4307, 0.7106], ["O", 0.5817, 0.4309, 0.7976], ["O", 0.5964, 0.1777, 0.7664], ["Mg", 0.0136, 0.2272, 0.5106], ["O", 0.7106, 0.9134, 0.8307], ["O", 0.0306, 0.1613, 0.8049], ["O", 0.0474, 0.2758, 0.3059], ["O", 0.875, 0.6662, 0.7635], ["Al", 0.159, 0.2897, 0.3547], ["O", 0.2929, 0.4127, 0.8443], ["O", 0.996, 0.1829, 0.5814], ["Al", 0.5882, 0.3179, 0.4631], ["Mg", 0.9637, 0.785, 0.6189], ["O", 0.7999, 0.9359, 0.5329], ["O", 0.473, 0.8266, 0.4699], ["O", 0.9868, 0.9602, 0.6136], ["H", 0.1775, 0.0924, 0.2167], ["H", 0.3432, 0.8093, 0.2171], ["H", 0.5847, 0.2335, 0.2204], ["H", 0.595, 0.8235, 0.2666], ["H", 0.2831, 0.333, 0.8625], ["H", 0.2708, 0.1246, 0.8637], ["H", 0.22, 0.5982, 0.891], ["H", 0.9745, 0.1006, 0.9278]]}, "definitions": "The barrier for holes is the channel's valence edge less the insulator's, and that for electrons is the insulator's conduction edge less the channel's. By our own rule, the glass's valence edge passes over one filled level for every 20 anions, which in oxides usually puts it 0.2 to 0.7 eV under the highest, and with nitrogen can put it further. Its conduction edge passes over up to as many empty levels that are spread over fewer than ten atoms.", "run_times": ["r²SCAN and HSE06 on the channel in our DFT code, 2 runs (3 to 12 atoms): 24 to 45 s each on 16 vCPUs (AMD EPYC, Intel Xeon).", "melt, quench and vibrations of the glass with PET-MAD, 6 runs (127 atoms): 1,155 to 2,069 s each on 4 vCPUs (AMD EPYC, Intel Xeon).", "r²SCAN relaxation of the glass in our DFT code, 6 runs (127 atoms): 81 to 301 s each on 16 vCPUs (AMD EPYC, Intel Xeon).", "levels of the glass in our DFT code, once with HSE06 and twice with dielectric-dependent PBE0, 6 runs (127 atoms): 262 to 543 s each on 16 vCPUs (Intel Xeon).", "melt and quench of the film with PET-MAD, 16 runs (160 atoms): 1,743 to 3,403 s each on 4 vCPUs (AMD EPYC, Intel Xeon).", "relaxation of the sheet on the film with PET-MAD and D3, 16 runs (196 atoms): 512 to 1,258 s each on 4 vCPUs (AMD EPYC).", "r²SCAN+rVV10 relaxation of the stack in our DFT code, 16 runs (196 atoms): 67 to 188 s each on 16 vCPUs (AMD EPYC, Intel Xeon)."]}